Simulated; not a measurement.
{"formula": "CaAl2Se4", "space_group": "Cccm", "property": "electric field gradients and quadrupole couplings", "method": {"name": "r²SCAN+rVV10", "program": "dft", "known_error": "In our tests on 74 crystals, 83 quadrupole couplings of various elements lay typically 10% from the measured ones, and within 25% four times in five, though small ones can be far off."}, "notes": ["The gradients are for atoms at rest. Vzz is the tensor's principal value of largest size. A coupling is the size of eQVzz/h, for the isotope's tabulated quadrupole moment Q (Stone, IAEA, INDC(NDS)-0833, 2021). A site's number counts its element's sites in the structure's order.", "The remaining notes are on the crystal's structure and ground state.", "The gap in r²SCAN+rVV10 is typically 20 to 30% too narrow, by our tests."], "caution": "The crystal's structure or ground state is in some doubt; see the notes after the results.", "values": {"sites": {"Ca": {"Vzz_1e21_V_per_m2": 1.06, "asymmetry": 0.74, "isotope": "43Ca", "quadrupole_coupling_size_MHz": 1.04, "highest_NQR_line_MHz": 0.211}, "Al": {"Vzz_1e21_V_per_m2": -0.95, "asymmetry": 0.39, "Vzz_axis": "at 29° to its shortest bond (to Se)", "isotope": "27Al", "quadrupole_coupling_size_MHz": 3.36, "highest_NQR_line_MHz": 0.98}, "Se1": {"Vzz_1e21_V_per_m2": -11.4, "asymmetry": 0.54}, "Se2": {"Vzz_1e21_V_per_m2": -11.3, "asymmetry": 0.62}}}, "structure": {"cell": {"a": 6.209, "b": 10.594, "c": 10.605}, "sites": [["Ca", "4a", 0, 0, 0.25], ["Al", "8l", 0.0013, 0.2613, 0], ["Se", "8k", 0.25, 0.25, 0.1724], ["Se", "8l", 0.2327, 0.9215, 0]], "relaxed_in": "r²SCAN+rVV10", "starting_structure": "a calculated one from the Materials Project"}, "ground_state": {"method": "r²SCAN+rVV10", "program": "dft", "energy_above_hull_meV_per_atom": 6, "magnetic_order": "none"}, "notes_on_the_results": {"notes": ["By Löwdin's projections, Al's p orbital along the axis of Vzz holds 0.55 electrons, and the two across it 0.56 each on average. These counts move charge from anions to cations, so they compare only between sites with like neighbours, and to about 0.03 electron. In our tests an imbalance of under 0.2 electron followed the gradient poorly.", "The remaining notes are on the crystal's structure and ground state.", "The crystal lies 6 meV per atom above another structure of this formula, one from OQMD in space group Fddd."]}, "run_times": {"this_property": ["r²SCAN+rVV10 single point with electric field gradients (14 atoms, 108 k-points): 22 s on 4 vCPUs (AMD EPYC).", "r²SCAN+rVV10 single point (14 atoms, 108 k-points): 31 s on 4 vCPUs (AMD EPYC).", "Together these used 3.5 vCPU-minutes."]}}